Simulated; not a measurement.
{"material": "amorphous SiO₂/largely crystalline HfO₂ with an oxide layer of Ge, at 3.6×10¹⁴ cations/cm²", "family": "thinner and thicker dipole layers between amorphous silica and largely crystalline hafnia", "design": {"dopant": "Ge", "codopant": null, "share": 50, "cations": 4}, "added_cations_1e14_per_cm2": {"Ge": 3.63}, "method": "Learned potentials made this structure. NEP89 quenched the two films, and PET-MAD relaxed them, and then, with every mass set to 25 u, melted the middle of the stack at 5000 K, held it at 3200 K for 4.5 ps, cooled it to 1400 K in 9 ps and then to 100 K, and relaxed it. r²SCAN at 500 eV (PAW, Γ point, dipole correction) then relaxed it for up to 12 steps, towards 0.12 eV/Å. Atoms tagged 0 stayed where the potentials put them, and those tagged 2 moved as one body. The undoped stacks' and crystalline oxides' values were calculated beforehand in the DFT code, with the same PAW files. A threshold shift is the vacuum step of a blank, which is the same stack with a layer of HfO₂, less this stack's. The blank's layer has as many cations as this one. What HSE06 adds to the blank is taken from a blank with eight. No cell was tested for whether bonds still join the silica to the hafnia.", "check_against_measurements": "At this dose the method failed its check. With La, Al and Y, mean shifts from the blank were 0.165 V off, where predicting no shift gives 0.166, though the three came out in the measured order. From the stack with no layer, which wasn't the check's zero, they were 0.05 V off. The measured values were interpolated or scaled from other doses, and the other elements and quantities are unchecked at this one. No measured shift was compared for Ge.", "limits": "There is no silicon channel, gate metal or fixed charge, and the layer was put at the interface by hand. The potentials have no explicit long-range electrostatics. PET-MAD's energies favour large dipoles more than r²SCAN's do, so it probably exaggerates differences between layers. The slab's free faces can set its gap. The melt's height is fixed by an assumed volume for each oxide, which the added thickness mostly repeats.", "note": "This is one small glass. Its step scatters from glass to glass by 0.6 to 1.2 V, depending on the layer, so only the mean of many is a prediction. A state's shares are as the DFT code divides it among the atoms, and another division would give other shares.", "zero_of_the_shifts": "The blank only adds HfO₂ to HfO₂, which should shift nothing, yet its vacuum step lies 0.21 ± 0.05 V from that of the stack with no layer, for an unknown cause. So the zero of these shifts is unsure by about that much, and those from the blank were mostly more negative than the measured ones.", "threshold_shift_of_all_cells_V": {"mean": 0.013, "standard_error": 0.075, "cells": 125, "mean_from_the_stack_with_no_layer": 0.232}, "r2SCAN": {"vacuum_step_hafnia_less_silica_eV": -2.316, "slab_gap_eV": 4.131, "highest_filled_state_shares": {"O": 0.96, "Si": 0.02, "Hf": 0.02, "Ge": 0.0}, "lowest_empty_state_shares": {"O": 0.4, "Si": 0.0, "Hf": 0.6, "Ge": 0.0}, "threshold_shift_V": 0.945, "largest_force_left_eV_per_angstrom": 0.076, "dopants": {"Ge": {"effective_coordination_number": 4.4, "oxygen_bond_angstrom": 1.777, "share_of_its_oxygens_on_Si": 0.47, "share_of_its_oxygens_on_Hf": 0.59}}, "Si_O_Si_bridges": 40, "oxygens_on_one_Si": 16, "O_O_bonds": 0}, "structure_from_the_learned_potentials": {"cell_angstrom": [10.5, 10.5, 28.0], "elements": "O O O O O O O O O Si O O Si Si O Si Si Si O O O O O O O Si O O O O O Si O O O O O O O O O O Si Si Si O Si O O O Si O O O Si Si O O Si Si Si O Si O Si Si O O Si O Si Si O Hf O O O O O O O Hf Hf O O O Hf Hf O Hf O O O Hf Hf O Hf O O O Hf O O O O O O Hf O O O O Hf O O Hf O Hf Hf O O O O Hf O Hf O O O O O Hf O Hf Hf O Hf Hf O Hf O Hf O O O O O O Ge Ge Ge Ge O O O O", "tags": "100100010010101110101101110110001101111000110010000000101110111110110000222121121221112121122211111112121211212221111122122112111222221221222122111111111111", "positions_angstrom": [[2.003, 1.363, 11.094], [7.977, 2.748, 7.081], [0.426, 9.484, 7.664], [1.458, 5.08, 14.569], [2.584, 2.646, 5.954], [4.185, 0.449, 6.415], [9.515, 9.741, 5.477], [1.511, 5.856, 9.995], [2.039, 4.202, 7.98], [7.746, 1.691, 8.277], [0.315, 0.785, 13.062], [6.371, 1.012, 7.82], [2.633, 0.802, 9.67], [0.568, 9.525, 6.037], [8.082, 3.092, 12.037], [5.409, 5.374, 9.867], [1.194, 5.264, 11.451], [9.56, 9.828, 8.451], [4.903, 9.098, 10.972], [1.297, 8.131, 5.54], [8.525, 5.81, 10.479], [4.285, 0.939, 9.76], [8.597, 4.931, 5.84], [9.125, 8.532, 12.504], [7.391, 2.018, 9.845], [2.5, 3.826, 14.638], [0.085, 3.268, 6.452], [0.268, 9.909, 15.345], [5.944, 6.86, 10.219], [8.351, 9.051, 7.696], [9.152, 0.88, 8.281], [5.559, 10.349, 7.073], [6.266, 9.709, 14.638], [0.056, 4.1, 11.422], [2.138, 6.81, 7.715], [2.733, 0.06, 13.482], [9.892, 9.282, 9.937], [8.826, 0.535, 11.402], [5.194, 4.66, 11.338], [9.245, 4.48, 8.424], [2.243, 1.184, 8.106], [7.773, 6.522, 7.791], [8.881, 9.438, 11.194], [0.847, 6.512, 14.071], [9.147, 3.828, 6.915], [1.614, 5.299, 5.657], [6.872, 0.694, 14.114], [8.038, 7.598, 5.454], [1.598, 0.23, 5.704], [6.657, 4.666, 9.05], [1.607, 3.85, 6.462], [4.051, 5.562, 8.974], [10.165, 6.702, 6.82], [6.602, 9.758, 5.933], [7.67, 1.66, 11.415], [1.216, 6.734, 6.38], [2.141, 2.588, 13.642], [7.466, 8.968, 10.53], [4.361, 9.79, 9.631], [2.69, 1.112, 6.537], [6.203, 8.176, 11.084], [9.957, 6.899, 14.812], [10.044, 0.651, 14.487], [2.721, 9.643, 9.633], [1.848, 1.225, 12.758], [8.066, 5.465, 8.971], [6.486, 7.939, 12.686], [6.595, 1.033, 12.506], [8.619, 6.443, 6.418], [5.19, 9.317, 8.305], [2.451, 5.576, 8.728], [8.099, 9.102, 6.084], [5.723, 4.043, 20.729], [4.253, 7.544, 22.116], [2.957, 2.297, 22.491], [4.285, 8.516, 15.365], [5.4, 9.293, 22.542], [9.441, 5.98, 18.249], [2.082, 0.346, 16.801], [8.252, 4.045, 20.539], [4.533, 2.299, 18.678], [6.839, 5.793, 21.019], [1.589, 2.296, 21.016], [4.319, 6.485, 17.497], [6.94, 7.698, 16.961], [7.34, 4.132, 16.77], [1.59, 9.295, 21.014], [0.788, 2.24, 16.958], [0.151, 2.293, 22.543], [3.42, 0.574, 18.394], [0.595, 6.372, 12.455], [2.958, 9.298, 22.489], [2.956, 5.8, 22.49], [4.253, 0.543, 22.119], [8.487, 4.258, 18.416], [2.013, 2.331, 18.746], [3.279, 3.941, 18.306], [7.25, 0.41, 16.894], [4.02, 4.323, 14.205], [2.406, 3.412, 16.26], [2.358, 9.357, 15.025], [3.003, 7.545, 20.531], [1.742, 9.416, 18.946], [5.398, 5.793, 22.541], [7.104, 9.348, 18.941], [8.207, 5.796, 22.495], [7.374, 2.252, 18.743], [6.039, 2.334, 16.974], [0.473, 4.046, 20.729], [1.699, 8.224, 16.814], [0.474, 7.546, 20.728], [0.151, 9.295, 22.542], [9.504, 7.545, 22.121], [10.291, 2.02, 15.297], [6.887, 5.799, 18.823], [5.8, 9.467, 16.788], [6.334, 1.927, 15.008], [8.315, 7.236, 13.784], [4.252, 4.043, 22.119], [8.253, 0.545, 20.537], [4.175, 6.853, 13.014], [8.209, 2.297, 22.496], [8.254, 7.544, 20.537], [6.041, 5.764, 16.83], [2.148, 5.688, 18.852], [6.84, 2.295, 21.021], [4.717, 0.702, 16.791], [4.856, 4.061, 16.995], [9.563, 8.955, 17.964], [3.003, 0.546, 20.533], [5.725, 0.545, 20.729], [9.506, 0.544, 22.12], [0.474, 0.545, 20.725], [1.588, 5.797, 21.015], [2.91, 7.545, 18.344], [5.4, 2.294, 22.546], [6.841, 9.295, 21.019], [8.396, 0.386, 18.465], [5.727, 7.544, 20.728], [9.503, 4.044, 22.123], [8.208, 9.298, 22.494], [8.279, 7.508, 18.454], [3.0, 4.045, 20.535], [0.15, 5.795, 22.544], [4.302, 9.172, 18.243], [1.875, 7.731, 14.162], [2.597, 4.669, 11.955], [8.479, 0.414, 14.262], [0.659, 9.617, 17.42], [4.12, 5.145, 12.646], [5.279, 7.783, 14.065], [8.894, 4.573, 11.708], [10.091, 3.347, 17.924], [8.383, 5.489, 13.077], [6.395, 6.612, 14.83], [10.301, 0.694, 17.868]]}, "structure_after_r2SCAN": {"cell_angstrom": [10.5, 10.5, 28.0], "elements": "O O O O O O O O O Si O O Si Si O Si Si Si O O O O O O O Si O O O O O Si O O O O O O O O O O Si Si Si O Si O O O Si O O O Si Si O O Si Si Si O Si O Si Si O O Si O Si Si O Hf O O O O O O O Hf Hf O O O Hf Hf O Hf O O O Hf Hf O Hf O O O Hf O O O O O O Hf O O O O Hf O O Hf O Hf Hf O O O O Hf O Hf O O O O O Hf O Hf Hf O Hf Hf O Hf O Hf O O O O O O Ge Ge Ge Ge O O O O", "tags": "100100010010101110101101110110001101111000110010000000101110111110110000222121121221112121122211111112121211212221111122122112111222221221222122111111111111", "positions_angstrom": [[2.108, 1.614, 10.971], [7.977, 2.748, 7.081], [0.426, 9.484, 7.664], [1.709, 5.358, 14.475], [2.584, 2.646, 5.954], [4.185, 0.449, 6.415], [9.515, 9.741, 5.477], [1.453, 5.872, 9.936], [2.039, 4.202, 7.98], [7.746, 1.691, 8.277], [0.541, 0.91, 12.925], [6.371, 1.012, 7.82], [2.701, 0.877, 9.636], [0.568, 9.525, 6.037], [8.08, 3.231, 12.028], [5.434, 5.409, 9.808], [1.189, 5.291, 11.397], [9.56, 9.828, 8.451], [4.924, 9.114, 10.963], [1.297, 8.131, 5.54], [8.517, 5.868, 10.466], [4.351, 0.964, 9.707], [8.597, 4.931, 5.84], [9.123, 8.721, 12.564], [7.416, 2.111, 9.813], [2.657, 4.035, 14.506], [0.085, 3.268, 6.452], [0.525, 10.1, 15.208], [5.966, 6.892, 10.192], [8.351, 9.051, 7.696], [9.152, 0.88, 8.281], [5.559, 10.349, 7.073], [6.688, 9.881, 14.584], [0.018, 4.182, 11.498], [2.138, 6.81, 7.715], [3.022, 0.344, 13.256], [9.904, 9.295, 9.941], [8.933, 0.669, 11.316], [5.27, 4.592, 11.221], [9.245, 4.48, 8.424], [2.243, 1.184, 8.106], [7.773, 6.522, 7.791], [8.912, 9.554, 11.194], [1.001, 6.748, 13.927], [9.147, 3.828, 6.915], [1.614, 5.299, 5.657], [7.12, 0.856, 13.993], [8.038, 7.598, 5.454], [1.598, 0.23, 5.704], [6.657, 4.666, 9.05], [1.607, 3.85, 6.462], [4.051, 5.562, 8.974], [10.165, 6.702, 6.82], [6.602, 9.758, 5.933], [7.762, 1.787, 11.362], [1.216, 6.734, 6.38], [2.211, 2.783, 13.576], [7.489, 9.074, 10.54], [4.377, 9.812, 9.634], [2.69, 1.112, 6.537], [6.248, 8.22, 11.041], [10.147, 7.119, 14.728], [10.283, 0.839, 14.347], [2.736, 9.719, 9.694], [2.029, 1.454, 12.614], [8.066, 5.465, 8.971], [6.506, 7.974, 12.648], [6.706, 1.096, 12.414], [8.619, 6.443, 6.418], [5.19, 9.317, 8.305], [2.451, 5.576, 8.728], [8.099, 9.102, 6.084], [6.199, 4.193, 20.428], [4.73, 7.693, 21.816], [3.434, 2.446, 22.191], [4.51, 8.671, 14.958], [5.876, 9.443, 22.241], [9.91, 6.086, 17.964], [2.472, 0.52, 16.498], [8.729, 4.194, 20.238], [4.929, 2.416, 18.384], [7.316, 5.943, 20.719], [2.065, 2.446, 20.716], [4.854, 6.888, 17.156], [7.644, 7.775, 16.361], [7.722, 4.221, 16.528], [2.066, 9.445, 20.714], [1.15, 2.36, 16.741], [0.627, 2.443, 22.242], [3.827, 0.689, 18.098], [0.705, 6.483, 12.355], [3.435, 9.448, 22.188], [3.433, 5.949, 22.19], [4.729, 0.693, 21.818], [8.901, 4.389, 18.134], [2.414, 2.437, 18.512], [3.635, 4.052, 18.068], [7.658, 0.62, 16.667], [4.182, 4.393, 14.032], [2.686, 3.625, 16.111], [2.665, 9.567, 14.718], [3.479, 7.695, 20.231], [2.176, 9.583, 18.647], [5.874, 5.942, 22.241], [7.521, 9.424, 18.571], [8.684, 5.946, 22.195], [7.785, 2.401, 18.523], [6.412, 2.48, 16.772], [0.949, 4.195, 20.429], [2.093, 8.39, 16.526], [0.95, 7.695, 20.428], [0.628, 9.445, 22.241], [9.98, 7.694, 21.821], [10.521, 2.204, 15.169], [7.34, 6.003, 18.526], [6.279, 9.588, 16.563], [6.586, 2.131, 14.824], [8.37, 7.499, 13.941], [4.728, 4.192, 21.819], [8.73, 0.694, 20.237], [4.116, 6.796, 12.71], [8.686, 2.446, 22.196], [8.731, 7.693, 20.237], [6.412, 5.865, 16.576], [2.66, 5.854, 18.537], [7.317, 2.445, 20.721], [5.148, 0.774, 16.545], [5.2, 4.267, 16.805], [10.0, 9.106, 17.732], [3.479, 0.695, 20.232], [6.201, 0.695, 20.429], [9.982, 0.693, 21.82], [0.951, 0.694, 20.425], [2.065, 5.946, 20.715], [3.344, 7.744, 18.036], [5.876, 2.444, 22.246], [7.317, 9.444, 20.718], [8.825, 0.522, 18.195], [6.203, 7.694, 20.428], [9.979, 4.194, 21.823], [8.685, 9.447, 22.194], [8.756, 7.611, 18.089], [3.477, 4.195, 20.235], [0.627, 5.945, 22.244], [4.718, 9.334, 18.026], [2.0, 8.001, 13.876], [2.601, 4.615, 11.786], [8.736, 0.686, 14.074], [1.055, 9.774, 17.126], [4.138, 5.07, 12.425], [5.214, 7.558, 13.816], [8.88, 4.742, 11.787], [10.501, 3.432, 17.794], [8.469, 5.757, 13.12], [6.337, 6.496, 14.642], [10.732, 0.828, 17.694]]}, "run_times": ["melt and quench of 2 cells with the learned potential PET-MAD, 64 runs (156 atoms): 2,518 to 5,607 s each on 4 vCPUs (AMD EPYC, Intel Xeon).", "r²SCAN relaxation, 128 runs (156 atoms): 89 to 1,239 s each on 16 vCPUs (AMD EPYC, Intel Xeon).", "HSE06 single point, 3 runs (156 atoms): 444 to 1,556 s each on 16 vCPUs (AMD EPYC, Intel Xeon)."]}